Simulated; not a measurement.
{"series": "Mo(CH2CHCHCH2)3* → Mo(CH2CHCHCH2)2(CH2CHCCH2)* + H* on Mo(110)", "what_changes": "the layer that covers the face", "about": "These values are gathered from the members' own records, and the series may have further members that aren't given here. A pair of members is compared in the methods that have both. The methods disagree on it if two put it in opposite orders, each by more than any stated margin, and it's otherwise too close to tell if one is within that margin. Signs are counted likewise. A percentage is null where the mean size is within the margin. Agreement between methods doesn't show that they're right.", "quantities": [{"quantity": "the top above the free molecule, in eV", "methods_and_checks": ["Plane-wave PAW DFT. rev-vdW-DF2 made the structures and vibrations, from starts that learned potentials proposed, and r²SCAN+rVV10, optB88-vdW and RPBE are single points on those structures. optB88-vdW is close kin to rev-vdW-DF2, so their agreement shows little. RPBE has no dispersion, so it binds large fragments too weakly, to the slab and to each other. A star marks what is adsorbed. Energies are electronic, with no zero-point energy unless they say so. PET-MAD ran with D3 dispersion. A covered cell keeps its whole layer, and no barrier to getting through that is counted. Against 15 barriers of small molecules on Ru, Rh, Ir and NiAl, derived from measurements (three are those of functionals that match molecular beams, one of them RPBE), the mean absolute error was 0.41 eV (46% of the mean size) in rev-vdW-DF2, 0.50 (55%) in r²SCAN+rVV10, 0.35 (39%) in optB88-vdW and 0.16 (18%) in RPBE. On average rev-vdW-DF2 put the 7 from the gas 0.56 eV (77%) too low, the 5 splittings on the surface 0.29 eV (31%) too low and the 3 recombinations 0.28 eV (22%) too high. In rev-vdW-DF2, 29 differences between them of over 0.2 eV (0.87 on average) were 58% off, and 86% had the right sign. So rev-vdW-DF2 missed our pass mark (0.2 eV and 25%, with differences under 50% off and 85% right in sign). RPBE met it. Trends between faces are barely tested. No measured case had a halogen, a precursor or a large ligand, or was on Mo or a silicide. That check is of clean faces. Among spectators only two values were checked, water's binding among O on Ru and CO's barrier to burning among O on Rh (with 0.44 of a layer, against the measured 0.5), and the mean absolute error was 0.18 eV (20% of the mean size) in rev-vdW-DF2, 0.33 (37%) in r²SCAN+rVV10, 0.18 (21%) in optB88-vdW and 0.27 (30%) in RPBE. These are too few for a pass."], "members": [{"member": "none", "rev-vdW-DF2": -6.42, "r²SCAN+rVV10": -7.16, "optB88-vdW": -5.83, "RPBE": -3.09}, {"member": "CH2CHCHCH2*, 3 in the cell, or 1.7 a nm²", "note": "Its own record lists doubts.", "rev-vdW-DF2": -3.15, "r²SCAN+rVV10": -3.69, "optB88-vdW": -2.84, "RPBE": 0.63}, {"member": "CO*, 16 in the cell, or 9.1 a nm²", "note": "Its own record lists doubts.", "rev-vdW-DF2": 0.08, "r²SCAN+rVV10": -0.3, "optB88-vdW": 0.21, "RPBE": 3.57}, {"member": "NH*, 16 in the cell, or 9.1 a nm²", "note": "Its own record lists doubts. ", "r²SCAN+rVV10": -1.22, "optB88-vdW": -0.75, "RPBE": 1.46}, {"member": "H*, 20 in the cell, or 11.4 a nm²", "note": "Its own record lists doubts.", "rev-vdW-DF2": -2.62, "r²SCAN+rVV10": -3.13, "optB88-vdW": -2.1, "RPBE": 0.73}, {"member": "O*, 20 in the cell, or 11.4 a nm²", "note": "Its own record lists doubts. ", "rev-vdW-DF2": -1.18, "r²SCAN+rVV10": -1.61, "optB88-vdW": -1.15, "RPBE": 0.83}]}]}